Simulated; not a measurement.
{"formula": "GeO2", "space_group": "P4_2/mnm", "property": "point defect", "of": {"defect": "Ga on Ge's site"}, "method": {"name": "r²SCAN supercell at one k-point, searched from several starting structures in PBEsol, corrected for its size, and set against HSE06's band edges", "program": "VASP 6.6.1, with our DFT code for the band edges and the permittivity, and pydefect 0.10.1 for the correction", "known_error": "Twenty-four acceptors' levels were 0.26 eV from measured ones on average, and mostly too deep, and localised holes were up to 0.8 eV too deep; formation energies were 0.5 eV off for Schottky and Frenkel pairs, nearly all in halides, and a like calculation of neutral oxygen vacancies was 0.8 eV off."}, "notes": ["Charges from +1 to −1 were calculated, in a supercell of 96 atoms whose images lie 10.5 Å apart. There, at one mean-value k-point, away from Γ, VASP relaxed six defect structures with PBEsol, and then, with r²SCAN, the best at each charge that the defect held. A relaxation stops, often at its first step in the second functional, once it is predicted to gain under 4 meV more in the first or 8 meV in the second, and that gain is counted. One that runs out of steps may have up to 50 meV left. The size correction (after Kumagai and Oba) uses a static permittivity of 10.4 to 14.1 by axis.", "The remaining notes are on the crystal's structure and ground state.", "The gap in r²SCAN is typically 20 to 30% too narrow, by our tests."], "caution": "Some of these results are doubtful; see the notes after them.", "values": {"host_band_gap_eV": 3.73, "stable_charges": [0, -1], "further_charges_may_be_stable": true, "transition_levels": [{"charges": "0/-1", "above_valence_band_eV": 0.67, "below_conduction_band_eV": 3.07, "kind": "hole localised at the defect"}], "formation_energy_with_fermi_level_at_valence_band_top_eV": {"0": 1.91, "-1": 2.57}, "formation_energy_with_fermi_level_in_mid_gap_eV": 0.7, "growth_for_these_energies": {"favours_the_defect": "most", "chemical_potentials_from_elements_at_0_K_eV": {"Ga": -3.57, "Ge": -3.25}, "in_equilibrium_with": ["O₂ gas at 1000 K and 1 bar", "solid Ga₂O₃ from the Materials Project"]}, "unpaired_electrons": {"0": 1, "-1": 0}, "capture_of_a_carrier": {"charge_before": 0, "captures": "electron", "zero_phonon_line_eV": 3.07, "relaxation_energy_eV": 1.04, "mean_phonon_energy_meV": 64, "huang_rhys_factor": 16.2, "classical_barrier_to_nonradiative_capture_eV": 0.99, "emission_peak_if_radiative_eV": 2.03, "emission_width_at_300_K_eV": 0.66}}, "structure": {"cell": {"a": 4.411, "c": 2.87}, "sites": [["Ge", "2a", 0, 0, 0], ["O", "4f", 0.306, 0.306, 0]], "relaxed_in": "r²SCAN", "starting_structure": "a calculated one from the Materials Project"}, "ground_state": {"method": "r²SCAN", "program": "our DFT code", "energy_above_hull_meV_per_atom": 0, "magnetic_order": "none"}, "notes_on_the_results": {"notes": ["Aligned by the mean electrostatic potential, HSE06's valence-band top lies 0.93 eV below r²SCAN's, and its conduction-band bottom 0.32 eV above r²SCAN's, whose gap is 2.48 eV with the supercell's settings. Unless it is said below, a deep level stays put while those edges move, so its depth changes by that edge's shift.", "At the level (0/−1) the hole is localised on a single O (one with 1 Ga and 2 Ge neighbours). Its energy is taken from the orbital that it empties, in the distorted cell with that orbital filled, since r²SCAN would spread it out, and moves with the valence-band top from r²SCAN to HSE06. It isn't known whether the defect can turn positive, since no starting structure put a second hole into the first one's distortion.", "At a charge of −1, it has 6 O at 1.94 Å, where Ge had 6 O at 1.88 to 1.91 Å. At a charge of 0 the defect has the localised hole. 74% of its orbital is on one O. The O's 2 bonds to Ge, of 1.85 Å, lengthen by 0.10 Å, and its bond to Ga, of 1.94 Å, lengthens by 0.10 Å.", "At a charge of 0 the defect can capture an electron from the conduction-band bottom, which frees 3.07 eV. The atoms then move, by 1.7 amu^½ Å in mass-weighted distance, and give 1.04 eV to phonons, so the emission peaks at 2.03 eV. Of that relaxation, 0.34 eV is the correction for the cell's size, mostly for the ions' polarisation beyond it. The motion and its forces are only those within the cell. By the forces that set off that motion, the phonons' mean energy is 64 meV, and so the Huang–Rhys factor is 16. That makes the band 0.61 eV wide at half its height in the cold, and 0.66 eV at 300 K. The two states' parabolas cross 0.99 eV up, which is the classical barrier to capture without light. Any error in HSE06's gap passes into these energies. Stiff modes rule the phonons' mean energy, so the Huang–Rhys factor is a lower bound. In our tests in GaN, this method's emission peaks were 0.15 to 0.9 eV too low.", "O₂ is taken as no richer than at 1000 K and 1 bar, and all else is at 0 K. With the Fermi level less than 1.16 eV below the conduction-band bottom its energy is below zero, so it would form until it had pushed the Fermi level back.", "Only the nearest neighbours are listed, so longer bonds may be left out. HSE06 often makes so wide a gap too narrow, by a few tenths of an eV or, in the widest, by over 2 eV, so levels may lie further from one edge or both than is given, and one just inside the true gap may be missed. The edges' error also passes into the formation energies of charged states, and of those with a shallow or localised carrier.", "The remaining notes are on the crystal's structure and ground state.", "The crystal's relaxation began in space group Pnnm with 6 atoms in the primitive cell, and ended within 0.03 Å of the higher symmetry of space group P4_2/mnm."]}, "run_times": {"this_property": ["Our DFT code, r²SCAN single point (6 atoms, 160 k-points): 4 s on 4 vCPUs (AMD EPYC).", "Our DFT code, HSE06 single point (6 atoms, 200 k-points): 8 s on 16 vCPUs (AMD EPYC).", "Our DFT code, r²SCAN single point with band energies (6 atoms, 490 k-points, bands at 4 k-points): 6 s on 4 vCPUs (AMD EPYC).", "Our DFT code, r²SCAN DFPT Γ-point phonons, permittivity and Born charges with their ground state (6 atoms, 250 k-points, further k-points of its own for the field's response): 23 s on 4 vCPUs (AMD EPYC).", "pydefect, finite-size charge corrections, 9 runs: 2 to 4 s each on 4 vCPUs (AMD EPYC), summing to 25 s.", "Its runs, timed or not, include those on the perfect crystal, and any on an element, but not those behind its hull of competing phases."]}}